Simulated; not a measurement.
{"material": "amorphous In₆₅Ga₃₅ oxide", "family": "amorphous oxide semiconductors", "design": {"base": "In", "second": "Ga", "second_percent": 35, "third": null, "third_percent": 0, "fourth": null, "fourth_percent": 0}, "nominal_atomic_percent": {"Ga": 14.0, "In": 26.0, "O": 60.0}, "method": "The learned potential PET-MAD-S 1.6 cooled 6 melts of about 100 atoms (starting temperature 3000 to 3500 K) at 71 to 200 K/ps, with its pressure corrected to DFT's, to 45% of their starting temperature, and then to 300 K in a few ps. r²SCAN+rVV10 then relaxed each glass's atoms and volume at 0 K. Springs kept the hot anions from pairing. So fast a quench leaves more disorder than a real glass has, and the composition may really crystallise or unmix. VASP then calculated the cells in r²SCAN+rVV10 at one k-point, without spin. A cell counts as relaxed if no force is over 0.15 eV/Å. A learned potential proposes how the ions follow a strain or a field, and directions in which it slides are pinned. That can leave one cell's modulus a fifth too high. The moduli are Voigt's averages, an upper bound. Neighbours are counted within 1.32 times the cation's usual distance to its three nearest anions, and their means are over the cations. The mean bond length averages each kind of bond's median. The formation energy is from the elements' crystals and molecules, whose runs had their own cutoff and k-meshes, with no correction. The electrons' responses are plain r²SCAN's. ε∞ is from our DFT code, by perturbation theory on a 3×3×3 mesh, with the cells as VASP had relaxed them. The ions' part of κ is VASP's, with Born charges from a finite field at one k-point. The spectrum is VASP's, of independent electrons on a 3×3×3 mesh, with the empty bands raised by HSE06's shift. Tauc's line is fitted where α is 30,000 to 200,000 per cm, and no gap is given where it ends well below the cells' lowest transitions. The index is at 633 nm, from our DFT code's ε∞, with that spectrum's dispersion.", "check_against_measurements": {"summary": "Against measurements on dense films and bulk glasses of oxides and oxynitrides, this method's mean error, and its root-mean-square error in a change, were: density 1% low and 5% (45 cases); Young's modulus 18% low and 21% (29 cases); index 1% high and 3% (34 cases); dielectric constant κ 3% low and 37% (76 cases); Tauc gap 13% low and 23% (31 cases, and 1 with no value). Over amorphous materials of all sorts, they were 1% high and 2% for 50 bond lengths, and 1% high and 13% for 53 coordination numbers. No formation energy or thermal conductivity was compared. Those cases had ε∞ from VASP's finite field at one k-point, so the index and κ with our DFT code's ε∞ haven't been compared with measurements.", "properties": {"density": {"bar": "met", "least_change_taken_as_resolved": "12%"}, "Young's modulus": {"bar": "missed, with an error in a change of 21% (23% among films), against a bar of 11% and 64% for predicting no change", "least_change_taken_as_resolved": "26%"}, "refractive index": {"bar": "missed, with an error in a change of 4.1% among films, against a bar of 3.5% and 19% for predicting no change", "least_change_taken_as_resolved": "7%"}, "dielectric constant κ": {"bar": "missed, with an error in a change of 37% (45% among films), against a bar of 15% and 90% for predicting no change", "least_change_taken_as_resolved": "57%"}, "mean bond length": {"bar": "missed, with an error in a change of 2.7% among films, against a bar of 2% and 22% for predicting no change", "least_change_taken_as_resolved": "4%"}, "mean coordination number": {"bar": "missed, with an error in a change of 13% (15% among films), against a bar of 10% and 69% for predicting no change", "least_change_taken_as_resolved": "17%"}}}, "density_g_per_cm3": {"mean": 6.398, "standard_error": 0.036, "cells": 6}, "youngs_modulus_gpa": {"mean": 109.398, "standard_error": 5.359, "cells": 6}, "refractive_index": {"mean": 2.109, "standard_error": 0.007, "cells": 4}, "static_dielectric_constant": {"mean": 14.815, "standard_error": 0.81, "cells": 4}, "mean_coordination": {"mean": 5.275, "standard_error": 0.057, "cells": 6}, "mean_bond_length_angstrom": {"mean": 2.078, "standard_error": 0.004, "cells": 6}, "formation_energy_ev_per_atom": {"mean": -1.861, "standard_error": 0.005, "cells": 6}, "reuss_lower_bound_on_youngs_modulus_gpa": 98.171, "neighbours": {"Ga": {"O": {"number": 4.524, "median_distance_angstrom": 1.893}}, "In": {"O": {"number": 5.679, "median_distance_angstrom": 2.157}}, "O": {"Ga": {"number": 1.056, "median_distance_angstrom": 1.893}, "In": {"number": 2.461, "median_distance_angstrom": 2.157}}}, "notes_on_the_results": {"remarks": ["1 of the 6 melts showed Bragg peaks at first, and ended amorphous only when cooled again, faster.", "HSE06's highest filled and lowest empty levels at Γ, which may be a defect's, lie 2.38, 2.56, 2.54, 2.36 eV apart in the cells. It puts the six levels on each side of the gap 1.11 eV further apart, on average, than r²SCAN does.", "No Tauc gap is given, since the fitted line ends below the cells' lowest transitions.", "The cells' own indices are 2.119, 2.097, 2.096, 2.122, and those cells' mean density is 6.366 g/cm³."]}, "run_times": ["r²SCAN response to a field in our DFT code, 4 runs (100 atoms): 27 to 30 s each on one H100."]}